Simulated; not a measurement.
{"formula": "Ta2NiSe4S2", "space_group": "C2/m", "property": "relaxed structure and formation energy", "method": {"name": "r²SCAN+rVV10", "program": "dft", "known_error": "On layered crystals in our tests, it missed measured formation enthalpies by 0.08 eV per atom and volumes by 1.9% on average. Its competing phases and elements may have used any of our builds. Put on one zero, their energies agreed within 0.13 meV per atom in nine of ten, but about one magnetic run in fifty ended in another state."}, "notes": ["The values with spin–orbit coupling rest on a further run, with no atom moved. All the others leave it out.", "The hull is built from a list of measured and predicted phases of these elements, in the same method. Most of those were relaxed by a learned potential and then loosely by DFT, which in a few left the potential's cell as it was.", "In our tests the cohesive energies of 22 transition metals missed by 0.4 eV per atom on average, and a compound carries its elements' errors in proportion.", "The states at the Fermi level are averaged over about 0.1 eV.", "A label such as Se1 counts that element's sites, in the structure's order.", "The formation energy is relative to ferromagnetic fcc Ni, bcc Ta, trigonal Se and orthorhombic S₈.", "Our list of phases has no other structure of this formula, so none was compared."], "structure": {"cell": {"a": 12.385, "b": 3.34, "c": 10.044, "beta": 116.36}, "sites": [["Ni", "2a", 0, 0, 0], ["Ta", "4i", 0.3265, 0, 0.7185], ["Se", "4i", 0.0022, 0, 0.7695], ["Se", "4i", 0.3406, 0, 0.4547], ["S", "4i", 0.1965, 0, 0.1153]], "relaxed_in": "r²SCAN+rVV10", "before_relaxation": {"source": "a calculated one from the Open Quantum Materials Database", "space_group": "C2/m", "cell": {"a": 13.062, "b": 3.358, "c": 10.582, "beta": 120.38}, "sites": [["Ni", "2a", 0, 0, 0], ["Ta", "4i", 0.3274, 0, 0.7171], ["Se", "4i", 0.001, 0, 0.7787], ["Se", "4i", 0.3386, 0, 0.4642], ["S", "4i", 0.1959, 0, 0.127]]}}, "values": {"formation_energy_eV_per_atom": -0.838, "energy_above_hull_meV_per_atom": 13, "cohesive_energy_eV_per_atom": 5.12, "band_gap_eV": 0.0, "states_at_fermi_level_per_eV_per_atom": 0.16, "unenhanced_sommerfeld_coefficient_mJ_per_K2_per_mol_of_atoms": 0.38, "density_g_per_cm3": 7.14, "volume_Å3_per_atom": 20.69, "magnetic_order": "none", "formation_energy_with_spin_orbit_eV_per_atom": -0.835, "band_gap_with_spin_orbit_eV": 0.0, "states_at_fermi_level_with_spin_orbit_per_eV_per_atom": 0.17, "dimensions_of_bonding": 2, "is_polar": false, "nearest_neighbours_Å": {"Ni–S": 2.18, "Ni–Se": 2.33, "Ta–S": 2.47, "Ta–Se": 2.61}, "neighbours": {"Ni": "2 S at 2.18 Å, 2 Se at 2.33 Å and 4 Ta at 3.16 Å [NiS₂Se₂ square]", "Ta": "2 S at 2.47 Å, 5 Se (2 at 2.61, 2 at 2.63 and 1 at 2.73 Å) and 2 Ni at 3.16 Å", "Se1": "1 Ni at 2.33 Å and 2 Ta at 2.61 Å", "Se2": "3 Ta (2 at 2.63 and 1 at 2.73 Å)", "S": "1 Ni at 2.18 Å and 2 Ta at 2.47 Å"}, "shortest_distances_of_other_pairs_Å": {"Ni–Ni": 3.34, "Ta–Ta": 3.34}, "lowest_mixture_of_other_formulas": [{"formula": "NiTa4S8", "space_group": "P6_3/mmc", "share_of_atoms": 0.361, "formation_energy_eV_per_atom": -1.192, "structure_is_by_analogy": true}, {"formula": "TaSe3", "space_group": "P2_1/m", "share_of_atoms": 0.333, "formation_energy_eV_per_atom": -0.762, "structure_is_from": "the Materials Project"}, {"formula": "Ta2Ni3Se8", "space_group": "Pbam", "share_of_atoms": 0.181, "formation_energy_eV_per_atom": -0.685, "structure_is_from": "the Materials Project"}, {"formula": "NiSe2", "space_group": "Pa-3", "share_of_atoms": 0.125, "formation_energy_eV_per_atom": -0.346, "structure_is_from": "the Materials Project"}], "energy_above_that_mixture_meV_per_atom": 13}, "notes_on_the_results": {"notes": ["DFT reaches this structure both by itself and after a learned potential has taken the relaxation's first steps. No distortion of lower symmetry was looked for, except any that an order of spins or orbitals brings, so the crystal may be unstable against one.", "Through its 2 Se and 2 S, Ni shares edges with 4 Ta. Through its 5 Se and 2 S, Ta shares faces with 2 Ta, and edges with 2 Ni and 2 Ta.", "The strongest bonds, judged by their lengths, form layers, and the shortest contact between those is S–S at 3.55 Å.", "No lower state came from starting with parallel or opposed spins.", "It has no gap, as the valence and conduction bands overlap, by at least 0.57 eV.", "With spin–orbit coupling it has no gap, as the valence and conduction bands overlap by at least 0.55 eV. Without it there is none, as they overlap by at least 0.57 eV. The two overlaps come from different k-points, so a change in them needn't all be the coupling's."]}, "run_times": {"relaxation_and_ground_state": ["The learned potential PET-OMat, first guess at the structure, which DFT may not use (9 atoms): 8 s on 4 vCPUs (AMD EPYC).", "r²SCAN+rVV10 single point, 4 runs (9 atoms): from 13 s (216 k-points, light settings) to 17 s (54 k-points, spin-polarised) on 4 vCPUs (AMD EPYC), summing to 61 s.", "r²SCAN+rVV10 single point, 8 runs (light settings): from 7 s (9 atoms, 270 k-points) to 24 s (18 atoms, 120 k-points, spin-polarised) on 16 vCPUs (AMD EPYC), summing to 1.8 min.", "r²SCAN+rVV10 relaxation, 5 runs (9 atoms): from 10 s (225 k-points, 2 steps) to 23 s (480 k-points, 5 steps) on 16 vCPUs (AMD EPYC), summing to 77 s.", "r²SCAN+rVV10 single point with band energies, 4 runs (9 atoms, 288 k-points): from 9 s (bands at 15 k-points) to 26 s (bands at 1,104 k-points) on 16 vCPUs (AMD EPYC), summing to 60 s.", "r²SCAN+rVV10 single point with density of states (9 atoms, 108 k-points, 864-point k-mesh for the density of states): 10 s on 16 vCPUs (AMD EPYC).", "r²SCAN+rVV10+SOC single point with density of states (9 atoms, 108 k-points, 864-point k-mesh for the density of states): 43 s on 16 vCPUs (AMD EPYC).", "r²SCAN+rVV10+SOC single point with band energies (9 atoms, 108 k-points, bands at 14 k-points): 14 s on 16 vCPUs (AMD EPYC).", "Together these used 88 vCPU-minutes."]}}